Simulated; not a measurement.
{"formula": "Zr2PdAu", "space_group": "P4/mmm", "property": "Mössbauer parameters", "of": {"nucleus": "197Au"}, "method": {"name": "r²SCAN", "program": "dft", "known_error": "Those of linear gold(I) were 11 to 38% too small, and those of square-planar gold(III) up to 1.9 mm/s off, most of all where the measured one is near zero."}, "notes": ["Spin–orbit coupling is left out, which can move the gradients at and beside Au. In our tests it moved some heavy elements' by next to nothing, and Bi's in Bi₂Se₃ by over half.", "The line was fitted to shifts from −1.47 to +2.45 mm/s, so one outside that range may be further off."], "caution": "The crystal's structure or ground state is in some doubt; see the notes after the results.", "values": {"sites": {"Au": {"isomer_shift_mm_per_s": null, "quadrupole_splitting_mm_per_s": -1.86, "Vzz_1e21_V_per_m2": -17.5, "asymmetry": 0, "Vzz_axis": "along c"}}}, "structure": {"cell": {"a": 4.337, "c": 4.006}, "sites": [["Zr", "2e", 0, 0.5, 0.5], ["Pd", "1a", 0, 0, 0], ["Au", "1c", 0.5, 0.5, 0]], "relaxed_in": "r²SCAN", "starting_structure": "a calculated one from the Alexandria database"}, "ground_state": {"method": "r²SCAN", "program": "dft", "energy_above_hull_meV_per_atom": 91, "magnetic_order": "none"}, "notes_on_the_results": {"notes": ["The parameters are for atoms at rest. Velocities are for the γ ray of 77.3 keV. The splitting has the sign of eQVzz, for the ground level's tabulated quadrupole moment Q of +547 mb (Stone, IAEA, INDC(NDS)-0833, 2021).", "At Au the isomer shift comes out as +5.52 mm/s.", "By Löwdin's projections in the DFT code, Au's d orbitals hold 9.52 electrons, and dxy + dx²−y² − (dxz + dyz)/2 − dz² is +0.04, with z along the axis of Vzz. These counts move charge from anions to cations, so they compare only between sites with like neighbours, and to about 0.03 electron. A positive imbalance makes Vzz more positive, but uneven p orbitals, which aren't counted, often outweigh it.", "The isomer shift is against a source in Pt, from the density at the nucleus by a straight line that is fitted to the measured shifts of 12 sites. It misses those by nearly a fifth of their range, so the shift isn't given as a value.", "The remaining notes are on the crystal's structure and ground state.", "Another structure of this formula, one built by analogy with a form of Er₂PtAu, in space group Pmc2_1, lies 71 meV per atom below the crystal."]}, "run_times": {"this_property": ["r²SCAN single point with electric field gradients (4 atoms, 12,844 k-points): 2.7 min on 4 vCPUs (Intel Xeon).", "r²SCAN single point with electric field gradients on a coarser k-mesh as a check (4 atoms, 5,120 k-points): 38 s on 4 vCPUs (Intel Xeon).", "r²SCAN single point (4 atoms, 2,662 k-points): 13 s on 4 vCPUs (AMD EPYC).", "Together these used 14 vCPU-minutes."]}}